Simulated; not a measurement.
{"formula": "CoNiSb", "space_group": "P4/nmm", "property": "altermagnetism and spin splitting", "method": {"name": "r²SCAN", "program": "dft", "known_error": "Its classing of a given order agreed with a second analysis for all 137 antiferromagnets in our tests, so it is as sure as the calculated order and structure."}, "notes": ["These values belong to the calculated collinear order, which may well not be the real one, and another order would have others.", "The values leave out spin–orbit coupling.", "The remaining notes are on the crystal's structure and ground state.", "r²SCAN puts the magnetic metals Cr, Fe and Co too low in energy beside many of their compounds, so one that has been made can seem unstable, most of all where that element is among its competing phases.", "A non-collinear magnetic order, of which none was calculated, may be lower.", "r²SCAN can give a metal moments that are too large, or that the real one lacks, and can choose the wrong order."], "caution": "The crystal's structure or ground state is in some doubt; see the notes after the results.", "values": {"is_altermagnet": false, "largest_spin_moment_within_a_sphere_μB": 1.82}, "structure": {"origin_choice": 2, "cell": {"a": 3.968, "c": 5.825}, "sites": [["Ni", "2a", 0.75, 0.25, 0], ["Co", "2c", 0.25, 0.25, 0.2574], ["Sb", "2c", 0.25, 0.25, 0.7099]], "relaxed_in": "r²SCAN", "starting_structure": "a guess, made by putting other elements into a known structure and scaling its cell"}, "ground_state": {"method": "r²SCAN", "program": "dft", "energy_above_hull_meV_per_atom": 220, "magnetic_order": "antiferromagnetic"}, "notes_on_the_results": {"notes": ["In the calculated order, spins are opposed in 3/4 of the Co–Co pairs at 3.98 Å and in half at 4.11 Å. The real crystal's pattern can be another.", "It isn't an altermagnet, since a translation takes one spin's atoms to the other's, which makes the two spins' bands the same at every k-point. None of the orders that were searched is one.", "The remaining notes are on the crystal's structure and ground state.", "The crystal's relaxation moved far from the starting structure.", "Another structure of this formula, one built by analogy with a form of MnCoSb, in space group Fm-3m, lies 30 meV per atom below the crystal.", "In its magnetic order, a distortion strains the crystal by up to 1.3%, which is averaged out in the structure that is given."]}}